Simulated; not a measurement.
{"formula": "CaZn4", "space_group": "I4/mmm", "property": "relaxed structure and formation energy", "method": {"name": "r²SCAN", "program": "dft", "known_error": "On alloys and other crystals with few anions or none in our tests, it missed measured formation enthalpies by 0.05 eV per atom and volumes by 1.5% on average. Its competing phases and elements may have used any of our builds. Put on one zero, their energies agreed within 0.13 meV per atom in nine of ten, but about one magnetic run in fifty ended in another state."}, "notes": ["The hull is built from a list of measured and predicted phases of these elements, in the same method. Most of those were relaxed by a learned potential and then loosely by DFT, which in a few left the potential's cell as it was.", "The states at the Fermi level are averaged over about 0.1 eV.", "A label such as Zn1 counts that element's sites, in the structure's order.", "The formation energy is relative to fcc Ca and hcp Zn.", "Our list of phases has no other structure of this formula, so none was compared."], "structure": {"cell": {"a": 4.138, "c": 10.801}, "sites": [["Ca", "2a", 0, 0, 0], ["Zn", "4d", 0, 0.5, 0.25], ["Zn", "4e", 0, 0, 0.3851]], "relaxed_in": "r²SCAN", "before_relaxation": {"source": "a calculated one from the Alexandria database", "space_group": "I4/mmm", "cell": {"a": 4.126, "c": 11.271}, "sites": [["Ca", "2a", 0, 0, 0], ["Zn", "4d", 0, 0.5, 0.25], ["Zn", "4e", 0, 0, 0.389]]}}, "values": {"formation_energy_eV_per_atom": -0.25, "energy_above_hull_meV_per_atom": 24, "cohesive_energy_eV_per_atom": 1.84, "band_gap_eV": 0.0, "states_at_fermi_level_per_eV_per_atom": 0.46, "unenhanced_sommerfeld_coefficient_mJ_per_K2_per_mol_of_atoms": 1.08, "density_g_per_cm3": 5.42, "volume_Å3_per_atom": 18.5, "magnetic_order": "none", "dimensions_of_bonding": 3, "is_polar": false, "nearest_neighbours_Å": {"Zn–Zn": 2.48, "Ca–Zn": 3.18}, "neighbours": {"Ca": "16 Zn (8 at 3.18 and 8 at 3.40 Å)", "Zn1": "8 Zn (4 at 2.53 and 4 at 2.93 Å) and 4 Ca at 3.40 Å [distorted cuboctahedron]", "Zn2": "5 Zn (1 at 2.48 and 4 at 2.53 Å) and 4 Ca at 3.18 Å"}, "lowest_mixture_of_other_formulas": [{"formula": "CaZn5", "space_group": "P6/mmm", "share_of_atoms": 0.8, "formation_energy_eV_per_atom": -0.263, "structure_is_from": "the Materials Project"}, {"formula": "CaZn2", "space_group": "Imma", "share_of_atoms": 0.2, "formation_energy_eV_per_atom": -0.318, "structure_is_from": "the Materials Project"}], "energy_above_that_mixture_meV_per_atom": 24}, "notes_on_the_results": {"notes": ["DFT reaches this structure both by itself and after a learned potential has taken the relaxation's first steps. No distortion of lower symmetry was looked for, except any that an order of spins or orbitals brings, so the crystal may be unstable against one.", "The relaxed crystal is itself among the listed phases, one from Alexandria.", "No lower state came from starting with parallel spins."]}, "run_times": {"relaxation_and_ground_state": ["The learned potential PET-MAD, first guess at the structure, which DFT may not use (5 atoms): 15 s on 4 vCPUs (Intel Xeon).", "r²SCAN single point, 6 runs (5 atoms): from 6 s (400 k-points, light settings) to 9 s (972 k-points) on 4 vCPUs (AMD EPYC), summing to 45 s.", "r²SCAN relaxation, 4 runs (5 atoms): from 5 s (147 k-points, 2 steps) to 17 s (400 k-points, 10 steps) on 4 vCPUs (AMD EPYC), summing to 44 s.", "r²SCAN single point with band energies (5 atoms, 512 k-points, bands at 210 k-points): 13 s on 4 vCPUs (AMD EPYC).", "Together these used 7.8 vCPU-minutes."]}}